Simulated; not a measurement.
{"formula": "ZnCr2Se4", "space_group": "Fd-3m", "property": "cell", "units": {"volume": "Å³ per atom", "a": "Å"}, "notes": ["A calculated cell leaves out zero-point and thermal expansion, unless its method names them.", "The starting structure is a calculated one from the Materials Project, with 14 atoms in the primitive cell.", "The ground states with a U are in PBE+U (U = 2.8 eV on Cr).", "Each ground state has the lowest of a few collinear magnetic orders, which needn't be the real crystal's.", "A method without structure_from relaxed the crystal itself. Its time sums all of its runs on this crystal, with any search of magnetic orders. A method with structure_from starts from that ground state, whose runs its time leaves out, and so does one with relaxed_again_from, which then relaxes the crystal by its own method. Runs on elements and free atoms, which many crystals share, are mostly left out too. Machines differ, so like runs' times can differ severalfold. K-points are counted before symmetry."], "notes_on_several_methods": [{"methods": ["AM05", "optB86b-vdW", "rev-vdW-DF2", "rVV10", "vdW-DF-cx", "vdW-DF3-opt2"], "note": "The ground state's runs didn't search the filling of the open d or f shell, so a state of lower energy, perhaps with a gap, may have been missed."}], "caution": "Some of these results are doubtful; see the notes after them.", "calculated": {"the local density approximation": [{"method": "LDA", "program": "our DFT code", "values": {"volume": 19.31, "a": 10.265}, "magnetic_order": "antiferromagnetic", "vCPU_hours": 1.3, "longest_run": "Our DFT code, LDA single point with band energies (28 atoms, 216 k-points, bands at 46 k-points, spin-polarised): 99 s on 16 vCPUs (AMD EPYC)"}], "GGAs": [{"method": "AM05", "program": "VASP 6.6.1", "values": {"volume": 20.27, "a": 10.432}, "magnetic_order": "ferromagnetic, undecided"}, {"method": "BLYP", "program": "our DFT code", "values": {"volume": 22.5, "a": 10.801}, "magnetic_order": "ferromagnetic", "vCPU_hours": 0.49, "longest_run": "Our DFT code, BLYP single point (28 atoms, 64 k-points, spin-polarised): 33 s on 16 vCPUs (AMD EPYC)"}, {"method": "PBE", "program": "VASP 6.6.1", "values": {"volume": 21.23, "a": 10.593}, "magnetic_order": "ferromagnetic"}, {"method": "PBE", "program": "our DFT code", "values": {"volume": 21.2, "a": 10.588}, "magnetic_order": "ferromagnetic", "vCPU_hours": 0.41, "longest_run": "Our DFT code, PBE single point (28 atoms, 32 k-points, spin-polarised, light settings): 29 s on 4 vCPUs (Intel Xeon)"}, {"method": "PBEsol", "program": "our DFT code", "values": {"volume": 20.03, "a": 10.391}, "magnetic_order": "antiferromagnetic", "vCPU_hours": 1.3, "longest_run": "Our DFT code, PBEsol single point with band energies (28 atoms, 216 k-points, bands at 47 k-points, spin-polarised): 79 s on 16 vCPUs (Intel Xeon)"}, {"method": "PBEsol", "program": "VASP 6.6.1", "values": {"volume": 20.06, "a": 10.396}, "magnetic_order": "antiferromagnetic"}, {"method": "revPBE", "program": "our DFT code", "values": {"volume": 21.77, "a": 10.682}, "magnetic_order": "ferromagnetic", "vCPU_hours": 0.39, "longest_run": "Our DFT code, revPBE relaxation (28 atoms, 32 k-points, spin-polarised, 4 steps): 27 s on 16 vCPUs (Intel Xeon)"}, {"method": "RPBE", "program": "our DFT code", "values": {"volume": 21.98, "a": 10.717}, "magnetic_order": "ferromagnetic", "vCPU_hours": 0.34, "longest_run": "Our DFT code, RPBE single point with band energies (14 atoms, 128 k-points, bands at 33 k-points, spin-polarised): 25 s on 4 vCPUs (Intel Xeon)"}], "GGAs with dispersion forces": [{"method": "BEEF-vdW", "program": "VASP 6.6.1", "values": {"volume": 21.78, "a": 10.684}, "magnetic_order": "ferromagnetic"}, {"method": "optB86b-vdW", "program": "VASP 6.6.1", "values": {"volume": 20.77, "a": 10.517}, "magnetic_order": "ferromagnetic, undecided"}, {"method": "optB88-vdW", "program": "VASP 6.6.1", "values": {"volume": 21.19, "a": 10.586}, "magnetic_order": "ferromagnetic"}, {"method": "rev-vdW-DF2", "program": "VASP 6.6.1", "values": {"volume": 20.81, "a": 10.524}, "magnetic_order": "ferromagnetic, undecided"}, {"method": "rVV10", "program": "VASP 6.6.1", "values": {"volume": 21.64, "a": 10.661}, "magnetic_order": "ferromagnetic, undecided"}, {"method": "vdW-DF-cx", "program": "VASP 6.6.1", "values": {"volume": 20.48, "a": 10.467}, "magnetic_order": "ferromagnetic, undecided"}, {"method": "vdW-DF2", "program": "VASP 6.6.1", "values": {"volume": 23.12, "a": 10.899}, "magnetic_order": "ferromagnetic"}, {"method": "vdW-DF3-opt2", "program": "VASP 6.6.1", "values": {"volume": 20.69, "a": 10.503}, "magnetic_order": "ferromagnetic, undecided"}], "meta-GGAs": [{"method": "LAK", "program": "VASP 6.6.1", "values": {"volume": 21.87, "a": 10.699}, "magnetic_order": "ferromagnetic"}, {"method": "MS2", "program": "VASP 6.6.1", "values": {"volume": 20.62, "a": 10.492}, "magnetic_order": "ferromagnetic, undecided"}, {"method": "OFR2", "program": "VASP 6.6.1", "values": {"volume": 20.21, "a": 10.42}, "magnetic_order": "ferromagnetic, undecided"}, {"method": "revTPSS", "program": "VASP 6.6.1", "values": {"volume": 20.66, "a": 10.498}, "magnetic_order": "ferromagnetic, undecided"}, {"method": "r²SCAN", "program": "our DFT code", "values": {"volume": 20.88, "a": 10.536}, "magnetic_order": "ferromagnetic", "vCPU_hours": 0.46, "longest_run": "Our DFT code, r²SCAN single point (28 atoms, 32 k-points, spin-polarised, light settings): 33 s on 4 vCPUs (AMD EPYC)"}, {"method": "r²SCAN", "program": "VASP 6.6.1", "values": {"volume": 20.86, "a": 10.532}, "magnetic_order": "ferromagnetic"}, {"method": "r²SCAN", "program": "ABINIT 10.8.3", "values": {"volume": 20.9, "a": 10.539}, "magnetic_order": "ferromagnetic"}, {"method": "r²SCAN+D3", "program": "our DFT code", "caution": "Some of these results are doubtful; see the notes after them.", "values": {"volume": 20.49, "a": 10.468}, "magnetic_order": "ferromagnetic", "vCPU_hours": 0.59, "longest_run": "Our DFT code, r²SCAN+D3 single point (28 atoms, 32 k-points, spin-polarised, light settings): 43 s on 4 vCPUs (Intel Xeon)"}, {"method": "r²SCAN+D4", "program": "our DFT code", "values": {"volume": 20.62, "a": 10.491}, "magnetic_order": "ferromagnetic", "vCPU_hours": 0.52, "longest_run": "Our DFT code, r²SCAN+D4 single point (14 atoms, 128 k-points, spin-polarised): 22 s on 4 vCPUs (Intel Xeon)"}, {"method": "r²SCAN+rVV10", "program": "our DFT code", "values": {"volume": 20.62, "a": 10.491}, "magnetic_order": "ferromagnetic", "vCPU_hours": 0.61, "longest_run": "Our DFT code, r²SCAN+rVV10 single point (28 atoms, 64 k-points, spin-polarised): 31 s on 16 vCPUs (Intel Xeon)"}, {"method": "r²SCAN-L", "program": "VASP 6.6.1", "values": {"volume": 20.96, "a": 10.548}, "magnetic_order": "antiferromagnetic"}, {"method": "SCAN", "program": "VASP 6.6.1", "values": {"volume": 20.72, "a": 10.508}, "magnetic_order": "ferromagnetic"}], "functionals with a Hubbard U": [{"method": "PBE+U", "program": "our DFT code", "values": {"volume": 21.73, "a": 10.675}, "magnetic_order": "ferromagnetic", "vCPU_hours": 0.45, "longest_run": "Our DFT code, PBE+U single point with band energies (14 atoms, 128 k-points, bands at 32 k-points, spin-polarised): 29 s on 4 vCPUs (Intel Xeon)"}], "hybrid functionals": [{"method": "B3LYP", "program": "our DFT code", "values": {"volume": 21.91, "a": 10.706}, "magnetic_order": "ferromagnetic", "vCPU_hours": 11, "longest_run": "Our DFT code, B3LYP single point (28 atoms, 16 k-points, spin-polarised): 7.8 min on 32 vCPUs (Intel Xeon)"}, {"method": "HSE06", "program": "our DFT code", "values": {"volume": 20.98, "a": 10.551}, "magnetic_order": "ferromagnetic", "vCPU_hours": 7.6, "longest_run": "Our DFT code, HSE06 single point (28 atoms, 16 k-points, spin-polarised): 4.8 min on 32 vCPUs (Intel Xeon)"}, {"method": "HSE06+D3", "program": "our DFT code", "caution": "Some of these results are doubtful; see the notes after them.", "values": {"volume": 19.97, "a": 10.379}, "magnetic_order": "ferromagnetic", "vCPU_hours": 8.5, "longest_run": "Our DFT code, HSE06+D3 single point (28 atoms, 16 k-points, spin-polarised): 5.0 min on 32 vCPUs (Intel Xeon)"}, {"method": "HSEsol", "program": "our DFT code", "values": {"volume": 20.29, "a": 10.434}, "magnetic_order": "ferromagnetic", "vCPU_hours": 15, "longest_run": "Our DFT code, HSEsol relaxation (14 atoms, 32 k-points, spin-polarised, 4 steps): 11 min on 16 vCPUs (Intel Xeon)"}, {"method": "PBE0", "program": "our DFT code", "values": {"volume": 20.92, "a": 10.542}, "magnetic_order": "ferromagnetic", "vCPU_hours": 6.5, "longest_run": "Our DFT code, PBE0 single point (28 atoms, 16 k-points, spin-polarised): 3.8 min on 32 vCPUs (AMD EPYC)"}, {"method": "r²SCAN0", "program": "our DFT code", "values": {"volume": 20.82, "a": 10.526}, "magnetic_order": "ferromagnetic", "vCPU_hours": 7.3, "longest_run": "Our DFT code, r²SCAN0 single point (28 atoms, 16 k-points, spin-polarised): 5.3 min on 32 vCPUs (AMD EPYC)"}, {"method": "r²SCANh", "program": "our DFT code", "values": {"volume": 20.88, "a": 10.536}, "magnetic_order": "ferromagnetic", "vCPU_hours": 5.9, "longest_run": "Our DFT code, r²SCANh single point (28 atoms, 16 k-points, spin-polarised): 4.7 min on 32 vCPUs (Intel Xeon)"}]}, "notes_on_the_results": {"notes_on_several_methods": [{"methods": ["PBE+D3", "revPBE+D3", "r²SCAN+D3", "HSE06+D3"], "note": "D3's coefficients change steeply with this crystal's size, which may have given it a false cell, energy, modulus or magnetic order."}]}}